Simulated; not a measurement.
{"formula": "MgHgZn2Se4", "space_group": "I-42m", "property": "point defect", "of": {"defect": "Zn vacancy"}, "method": {"name": "HSE06 supercell at one k-point, with the atoms held where r²SCAN+rVV10 left them after a search in PBEsol, and corrected for its size", "program": "VASP 6.6.1, with our DFT code for the band gap and the permittivities, and pydefect 0.10.1 for the correction", "known_error": "This sort of defect wasn't checked systematically, but donors' levels deeper than 0.1 eV were 0.3 eV from measured ones on average, and anion vacancies' 0.5 eV; it binds localised holes less deeply than our study in r²SCAN, by up to 2 eV in the widest gaps."}, "notes": ["Charges from +4 to −2 were calculated, in a supercell of 48 atoms whose images lie 10.9 Å apart. There, at one mean-value k-point, away from Γ, VASP relaxed 33 defect structures with PBEsol, and then, with r²SCAN+rVV10, the best at each charge that the defect held. A relaxation stops, often at its first step in the second functional, once it is predicted to gain under 4 meV more in the first or 8 meV in the second, and that gain is counted. One that runs out of steps may have up to 50 meV left. The size correction (after Kumagai and Oba) uses a static permittivity of 10.7 to 10.8 by axis.", "At a charge of 0 or above, the vacancy's holes can bond the anions around it in many ways. So further starting structures brought those anions together, or moved one towards the empty site. The most promising new structures, if any, were also relaxed in r²SCAN+rVV10, and count where it finds them clearly lower. A still lower one isn't ruled out.", "Only the nearest neighbours are listed, so longer bonds may be left out.", "The remaining notes are on the crystal's structure and ground state.", "The gap in r²SCAN+rVV10 is typically 20 to 30% too narrow, by our tests.", "With spin–orbit coupling a gap in r²SCAN+rVV10 is usually too narrow, so it needn't be nearer the real one than the gap without."], "caution": "Some of these results are doubtful; see the notes after them.", "structure": {"cell": {"a": 5.789, "c": 11.845}, "sites": [["Mg", "2a", 0, 0, 0], ["Hg", "2b", 0, 0, 0.5], ["Zn", "4d", 0, 0.5, 0.25], ["Se", "8i", 0.2421, 0.2421, 0.1352]], "relaxed_in": "r²SCAN+rVV10", "starting_structure": "a calculated one from the Alexandria database"}, "values": {"host_band_gap_eV": 1.98, "stable_charges": [2, 0, -2], "further_charges_may_be_stable": true, "transition_levels": [{"charges": "+2/0", "above_valence_band_eV": 0.42, "below_conduction_band_eV": 1.56}, {"charges": "0/-2", "above_valence_band_eV": 0.81, "below_conduction_band_eV": 1.17}]}, "ground_state": {"method": "r²SCAN+rVV10", "program": "our DFT code", "energy_above_hull_meV_per_atom": 29, "magnetic_order": "none"}, "notes_on_the_results": {"notes": ["VASP then ran HSE06 on six of the defect's structures and on the perfect cell, with the atoms held. Those are the states that were stable in r²SCAN or might become so, and the hybrid hasn't tested any other charge. The valence-band top is the perfect cell's highest level, moved by r²SCAN's step from its k-point to the true top, and the gap of 2.0 eV is HSE06's by our DFT code. These values leave out spin–orbit coupling, which narrows the ground state's gap by 0.11 eV.", "As the Fermi level rises through the gap, the defect's charge goes from +2 to 0, then −2. (+2/0) lies 0.42 eV above the valence-band top and 1.56 eV below the conduction-band bottom. It takes more than one electron at once, and there the charge +1 lies at most 0.42 eV higher (which is what a free hole adds to the charge of 0), so the size of any negative U isn't known. (0/−2) lies 0.81 eV above the valence-band top and 1.17 eV below the conduction-band bottom. It takes more than one electron at once (negative U), and there the charge −1 lies 0.17 eV higher.", "Counting from the valence-band top, the study from r²SCAN+rVV10's energies, in the same gap, has (+2/0) at 0.30 eV; (0/−1) unsettled at 0.39 eV; (−1/−2) at 0.89 eV. That study's energy at a charge of −1 isn't plain r²SCAN's, whose self-interaction tends to spread a carrier. The trapped hole's energy is taken from its orbital, as calculated in the same structure without that carrier.", "At a charge of −2, its 4 nearest Se (at first 2.46 Å away) move about 0.15 Å inwards. At a charge of 0, its 4 nearest Se (at first 2.46 Å away) move by 0.1 to 0.6 Å inwards, and two Se have formed a bond of 2.40 Å. At a charge of +2, one Se atom nearby moves 2.2 Å, into the empty site, and then has 2 Se at 2.36 to 2.40 Å.", "With self-interaction taken out, the study in r²SCAN traps a hole 0.89 eV from the valence-band top, at a charge of −1. Methods can differ by half an eV or more on such a carrier, even on one structure."]}, "run_times": {"this_property": ["Our DFT code, r²SCAN single point, 2 runs (8 atoms): 5 s (75 k-points) and 17 s (200 k-points) on 4 vCPUs (AMD EPYC).", "Our DFT code, r²SCAN single point with band energies, 2 runs (8 atoms, 75 k-points): 11 s (bands at 3 k-points) and 13 s (bands at 49 k-points) on 4 vCPUs (AMD EPYC).", "Our DFT code, HSE06 single point (8 atoms, 75 k-points): 39 s on 16 vCPUs (AMD EPYC).", "Our DFT code, r²SCAN single point with band energies (8 atoms, 5×5×5 k-mesh, bands at 4 k-points): 11 s on 4 vCPUs (AMD EPYC).", "Our DFT code, r²SCAN DFPT Γ-point phonons, permittivity and Born charges with their ground state (8 atoms, 147 k-points, further k-points of its own for the field's response): 54 s on 16 vCPUs (AMD EPYC).", "pydefect, finite-size charge corrections, 47 runs: 2 to 4 s each on 4 vCPUs (AMD EPYC), summing to 2.0 min.", "Its runs, timed or not, include those on the perfect crystal, and the semilocal search for the defect's structures."]}}